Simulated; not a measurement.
{"fragment": "CH2CH", "formula": "C2H3", "face": "δ-Ni₂Si(100)", "about": "Part of a network of reactions for the thermal atomic layer deposition of Ni2Si on itself. The slab was cut from the crystal at rev-vdW-DF2's lattice (a = 5.016, b = 3.715, c = 7.040 Å), and is 6.9 Å thick, with its lowest 44% of atoms held and Ni outermost. In rev-vdW-DF2 it had the lowest surface energy, by only 1 to 3%, of 57 endings of 9 low-index faces that aren't polar, each in its smallest cell, at chemical potentials midway between those of the film's equilibria with its two neighbouring solids. In rev-vdW-DF2's tests of this slab with Cl, CO and an adatom, a finer k-mesh than the energies' moved an energy of adsorption by up to 0.007 eV (0.5%), a wider cell (where the site was the same) by 0.009 eV (0.7%), and more held layers by 0.07 eV (5.0%), where the percentages are of those energies' mean size. The film is taken to be this form of the crystal, though it may grow in another, or be amorphous.", "method": "Plane-wave PAW DFT. rev-vdW-DF2 made the structures and vibrations, from starts that learned potentials proposed, and r²SCAN+rVV10, optB88-vdW and RPBE are single points on those structures. optB88-vdW is close kin to rev-vdW-DF2, so their agreement shows little, and RPBE has no dispersion, so it binds large fragments too weakly. A star marks what is adsorbed. Each fragment is alone in its cell on a clean face, where a film that grows is crowded and rough. Energies are electronic, with no zero-point energy unless they say so. The slab is Ni48Si24, with its lowest 32 atoms held, in a cell of 1.05 nm² by 22.5 Å, with a dipole correction. Its k-mesh is 2×2 shifted for structures and 3×3 for energies, which are extrapolated from a Gaussian smearing of 0.2 eV. Each energy had a search for lower electronic states. rev-vdW-DF2's also tested for a magnet, and the other methods have spin only where it found one. Free molecules and solids were relaxed in rev-vdW-DF2 too, in cells and meshes of their own, and each method has one cutoff for them and the slab. Atoms count as bonded within 1.22 times the sum of their covalent radii plus 0.1 Å, and hollows of different stacking aren't told apart. Wavenumbers are with the slab held still, so by the reduced mass the stretch of a bond to one of its atoms is too low, by up to about half where that atom is much the lighter.", "search": "The learned potential PET-MAD relaxed 40 starts, which were made by docking it at random sites. It then tried 16 changes to the lowest. Another learned potential relaxed 96 more starts. DFT relaxed 5 of the proposed structures.", "known_errors": ["Against 9 binding energies of H, O and small molecules on Ru, Rh and Ir, derived from measurements, the mean absolute error was 0.33 eV (29% of the mean size) in rev-vdW-DF2, 0.49 (43%) in r²SCAN+rVV10, 0.33 (29%) in optB88-vdW and 0.29 (25%) in RPBE. In rev-vdW-DF2, all of them were too strong. RPBE's error is mostly that of NH₃ and two alkanes, which it binds too weakly or not at all. In rev-vdW-DF2, 7 differences between them of over 0.2 eV (0.61 on average) were 25% off, and 100% had the right sign. So rev-vdW-DF2 missed our pass mark (0.2 eV and 25%, with differences under 50% off and 85% right in sign). Trends between faces are barely tested. No measured case had a halogen, a precursor or a large ligand, or was on Mo or a compound.", "A random 75 early fragments were searched again, about three times as hard and from another seed. In rev-vdW-DF2 that found a state over 0.1 eV lower (3% of a mean formation energy) in 6 of them, by at most 0.8 eV. The larger ones among them had had about 50 to 65 starts on PET-MAD, where later ones have 112."], "formation_energy_eV": {"reaction": "2 CH4(g) → CH2CH* + 2.5 H2(g)", "rev-vdW-DF2": 1.77, "r²SCAN+rVV10": 1.87, "optB88-vdW": 1.77, "RPBE": 2.46, "range": "0.69 eV, 35% of their mean size (0.10 eV without RPBE)", "signs": "agree"}, "in_rev-vdW-DF2": {"bonded": "C to 1 Ni and 1 Si; C to 1 Ni", "bonds_to_the_slab_Å": {"C1–Si(s)": [1.88], "C1–Ni(s)": [2.04], "C3–Ni(s)": [2.11]}, "own_bonds_Å": {"C1–H2": 1.1, "C1–C3": 1.4, "C3–H4": 1.09, "C3–H5": 1.09}, "bader_charge_e": -0.77, "bader_charges_e": {"C1": -0.77, "H2": 0.04, "C3": -0.12, "H4": 0.03, "H5": 0.04}, "work_function_eV": {"clean": 4.95, "with_it": 4.72}, "d_band_centre_of_the_bonded_atoms_when_clean_eV": -1.33, "largest_move_of_a_slab_atom_Å": 0.13, "wavenumbers_cm-1": "126 212 291 372 527 625 867 899 947 1193 1285 1449 3004 3011 3087", "poses_and_their_eV_above_it_on_the_structures_mesh": [["C to 1 Ni and 1 Si; C to 1 Ni", 0.0], ["C to 2 Ni; C to 1 Ni", 0.13], ["C to 1 Ni and 1 Si; C to 1 Ni", 0.16], ["C to 2 Ni; C to 1 Ni", 0.19], ["C to 1 Ni and 1 Si; C to 1 Ni", 0.32]], "structure_Å": "C1 0.00 0.00 1.18; H2 0.63 -0.80 1.58; C3 -0.07 1.20 1.88; H4 -0.89 1.91 1.72; H5 0.48 1.32 2.82; Si(s) -0.64 -0.29 -0.57; Ni(s) 1.01 1.40 0.09"}, "run_times": ["a search for a fragment's poses with the learned potential PET-MAD (77 atoms): 173 s on 16 vCPUs (AMD EPYC).", "relaxations with a learned potential, and not DFT (77 atoms): 16 s on one shared H100.", "rev-vdW-DF2 relaxation of a slab, 6 runs (72 to 77 atoms): 23 to 101 s each on 16 vCPUs (AMD EPYC).", "rev-vdW-DF2 single point on a slab, with a search for lower electronic states, 3 runs (72 to 77 atoms): 21 to 330 s each on 16 vCPUs (AMD EPYC).", "r²SCAN+rVV10 single point on a slab, with a search for lower electronic states, 2 runs (72 to 77 atoms): 89 to 107 s each on 16 vCPUs (AMD EPYC).", "optB88-vdW single point on a slab, with a search for lower electronic states, 2 runs (72 to 77 atoms): 32 to 61 s each on 16 vCPUs (AMD EPYC).", "RPBE single point on a slab, with a search for lower electronic states, 2 runs (72 to 77 atoms): 26 to 43 s each on 16 vCPUs (AMD EPYC).", "rev-vdW-DF2 force constants of an adsorbate by finite differences in the DFT code (77 atoms): 337 s on 16 vCPUs (AMD EPYC)."]}